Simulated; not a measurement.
{"formula": "La8Al2Sn", "space_group": "Immm", "property": "Bader charges", "method": {"name": "r²SCAN, with Bader's analysis of the density", "program": "our DFT code", "known_error": "In our tests on over 100 crystals, our DFT code's and VASP's mean charges of an element differed by 0.01 e in the median, and by about 0.3 e at most, in perchlorates, where our DFT code's match a calculation with all the electrons."}, "notes": ["Sites are numbered by element in the order of the structure's list, and are given only where an element's atoms differ by 0.05 e or more.", "A Bader charge is not an oxidation state: in a salt it's usually smaller, and in an alloy it also counts how the atoms share the space.", "Our own script averages the atoms' charges, and gives any maximum of the density on a bond between two like atoms of a non-metal or metalloid to those atoms.", "Electrons between the atoms, as in an electride, count as an atom's unless the density has a maximum there.", "The values leave out spin–orbit coupling."], "values": {"mean_charges_e": {"La": 0.64, "Al": -1.64, "Sn": -1.88}, "charges_of_unlike_sites_e": {"La1": 0.46, "La2": 0.61, "La3": 0.76}, "mean_basin_volumes_Å3": {"La": 30.0, "Al": 34.7, "Sn": 41.4}}, "structure": {"cell": {"a": 5.096, "b": 8.779, "c": 15.702}, "sites": [["La", "4g", 0, 0.3287, 0], ["La", "4i", 0, 0, 0.1474], ["La", "8l", 0, 0.2254, 0.3445], ["Al", "4j", 0.5, 0, 0.306], ["Sn", "2b", 0, 0.5, 0.5]], "relaxed_in": "r²SCAN", "starting_structure": "a calculated one from the Alexandria database"}, "ground_state": {"method": "r²SCAN", "program": "our DFT code", "energy_above_hull_meV_per_atom": 86, "magnetic_order": "none"}, "run_times": {"this_property": ["Our DFT code, r²SCAN single point with Bader charges (11 atoms, 240 k-points): 42 s on 4 vCPUs (AMD EPYC)."]}}